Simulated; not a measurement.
{"stack_from_the_bottom_up": "NiSi(010) | NiAl(110)", "subject": "The electrical resistance and the adhesion of a clean, sharp join of two conductors, as at the floor of a via in a chip's wiring.", "series": ["Sharp joins with NiSi(010) (what changes is the other conductor, and with it the match of the lattices)", "Sharp joins with NiAl(110) (what changes is the other conductor, and with it the match of the lattices)"], "method": {"structure": "Plane-wave PAW r²SCAN in our DFT code, at 0 K, with a smooth cutoff centred on 480 eV and no spin–orbit coupling. The slab has 166 atoms and 89 Å², with vacuum beyond it and a dipole correction. Its crystals share one plane lattice, at which each bulk was relaxed along the normal. Each lead's outer planes keep that bulk's spacing, and the upper ones move as one block. The rest was relaxed with 10 k-points in the plane and 0.2 eV of Gaussian smearing, without spin.", "search": "The learned potentials PET-MAD-XS and PET-MAD proposed forms, in 1,350 relaxations and short anneals. Those varied each crystal's translation and twin, and the number of each lead's atoms at its face (by whole formula units), which come from or go to its bulk. The first, independent searches ended 0.05 and 0.07 J/m² over PET-MAD's lowest, and others went on from their forms, so a lower one may well exist. r²SCAN relaxed 7 forms, and the lowest that kept both leads' crystals whole is given. The faces, their terminations and orientation, and the repeat were chosen, and not searched. The interfaces were kept sharp, so mixing and reaction weren't tried.", "resistance": "Landauer transmission at zero bias between two semi-infinite perfect crystals, from plane-wave PAW DFT in our DFT code, in r²SCAN, PBEsol and LAK (the meta-GGA of Lebeda, Aschebrock and Kümmel), all on one structure. The junction's potential comes from a slab of 318 atoms, with about 15 Å or more of each crystal, k-points that span 38 Å or more, a Gaussian smearing of 0.1 eV and no search for lower electronic states. Each crystal's potential comes from a bulk run of its own. The plane waves fade out smoothly around 480 eV in r²SCAN, 360 eV in PBEsol and 570 eV in LAK. The conductance per area, G, is averaged over the electrons' energies at 300 K, with the atoms at rest, and is summed over 50 inequivalent k-points in r²SCAN, on a fixed mesh of 16×6. With G₁ and G₂ the perfect crystals' ballistic conductances, the specific resistance is 1/G − (1/G₁ + 1/G₂)/2, a formula that takes the arriving electrons' directions to be randomised. 1 fΩ m² is 10⁻¹⁵ Ω m².", "adhesion": "The work of adhesion parts two materials. A bare lead is left with a perfect, pure face, for which any atoms come from or go to its bulk. Each half keeps the stack's plane lattice, and was shaken and relaxed by r²SCAN, with no search for reconstructions. The energies are single points with 20 k-points and 0.15 eV of smearing, extrapolated to none, each with a search for lower electronic states, which tries other magnetic orders in r²SCAN only. PBEsol and RPBE use r²SCAN's structures, scaled evenly to their own mean volume of the two leads."}, "checks_and_errors": {"resistance": "This method missed its lab check. On sharp joins of 27 pairs of elemental metals, the main method differed from the resistances measured in cold, mostly sputtered multilayers by a factor of 1.8 on average, with 16 too high, and several off by over threefold. A magnet counted by a quarter of the sum of its two spins' resistances. Without the 4 pairs that mix most in those samples the mean factor was 1.6. Where two pairs' measurements differ by over 75%, it ordered them rightly 83% of the time. Through a layer of h-BN it was many orders of magnitude under the one measurement, whose transferred sheet may not have been in clean contact. We found no usable measurement for a conducting liner, a residue or a compound's join. As a second code, SIESTA with TBtrans repeated 88 of our smaller junctions in PBEsol, on the same structures and by the same formula. Of those, 53 had a liner or residue, and 81 were drawn at random. It gave no result on 2 more. It hadn't finished 2 more. Our DFT code's whole resistance differed from SIESTA's by a median 1.9%, and by at most 17%.", "adhesion": "Works of adhesion missed our lab check, on 12 similar pairs, nearly all with Cu. Clean cells at 0 K differed from the measurements, most of which were made hot, by 99% of their size on average (10 too high).", "our_tests_of_these_stacks": "In 12 stacks, longer leads with refined k-points moved the resistance by under 4%, but by 9% through graphene. In eight, denser k-points moved the work by under 1%. Relaxing 4 Å more of each lead moved the work by up to 3%, and the resistance by up to 4% in six joins and by 5, 9 and 21% through three crystalline films. In 12 joins drawn at random, a search of twice the effort from another seed found a form over 0.01 J/m² lower once, by 0.02 J/m². Another orientation can change both values far more. ", "limits": "A real join is often rough, mixed or contaminated. A small repeat has no widely spaced misfit dislocations, and fixes the crystals' orientation and strain."}, "layers_in_r²SCAN": {"lower NiSi": {"crystal": "MnP type", "axes_of_its_indices_A": [5.1, 3.3, 5.6], "surface_cells": 3, "principal_strains_in_the_plane_percent": [2.8, 1.4], "strain_along_the_normal_percent": -3.2}, "upper NiAl": {"crystal": "CsCl type", "surface_cells": 8, "principal_strains_in_the_plane_percent": [-1.4, -2.7], "strain_along_the_normal_percent": 1.1, "least_angle_between_its_closest_rows_and_those_of_the_crystal_below_deg": 6}, "atoms_added_to_the_lower_and_the_upper_lead's_perfect_face": [2, 0]}, "resistance": {"by_method": {"r²SCAN": {"specific_resistance_fOhm_m2": 1.33, "conductance_per_fOhm_m2": 0.3816, "perfect_crystal's_ballistic_conductance_per_fOhm_m2": {"lower NiSi": 0.615, "upper NiAl": 1.05}, "percent_of_channels_reflected": {"lower NiSi": 37.9, "upper NiAl": 63.6}, "percent_that_must_reflect_for_want_of_a_channel_at_the_same_wavevector_of_this_cell": {"lower NiSi": 0.0, "upper NiAl": 41.0}, "change_in_the_resistance_on_every_other_k_point_percent": 0.9}, "PBEsol": {"specific_resistance_fOhm_m2": 1.3, "conductance_per_fOhm_m2": 0.3876, "perfect_crystal's_ballistic_conductance_per_fOhm_m2": {"lower NiSi": 0.62, "upper NiAl": 1.05}, "percent_of_channels_reflected": {"lower NiSi": 37.4, "upper NiAl": 63.1}, "percent_that_must_reflect_for_want_of_a_channel_at_the_same_wavevector_of_this_cell": {"lower NiSi": 0.0, "upper NiAl": 41.0}, "change_in_the_resistance_on_every_other_k_point_percent": 1.8}, "LAK": {"specific_resistance_fOhm_m2": 1.36, "conductance_per_fOhm_m2": 0.3762, "perfect_crystal's_ballistic_conductance_per_fOhm_m2": {"lower NiSi": 0.611, "upper NiAl": 1.05}, "percent_of_channels_reflected": {"lower NiSi": 38.5, "upper NiAl": 64.1}, "percent_that_must_reflect_for_want_of_a_channel_at_the_same_wavevector_of_this_cell": {"lower NiSi": 0.0, "upper NiAl": 42.0}, "change_in_the_resistance_on_every_other_k_point_percent": 1.9}}, "range_across_methods_as_percent_of_their_mean": 5.0, "what_it_adds_to_a_via_of_10_by_10_nm_in_r²SCAN_ohm": 13.3, "specific_resistance_if_the_join_scattered_every_electron_at_random_from_r²SCAN's_leads_fOhm_m2": 1.29}, "adhesion": {"lower NiSi | upper NiAl": {"work_of_adhesion_J_m2": {"r²SCAN": 2.62, "PBEsol": 2.81, "RPBE": 2.05}, "work_functions_of_the_parted_faces_in_r²SCAN_eV": {"lower half": 4.71, "upper half": 4.81}}}, "with_copper_for_comparison": {"Cu(111) | NiSi(010)": {"specific_resistance_fOhm_m2": {"r²SCAN": 0.787, "PBEsol": 0.759, "LAK": 0.808}, "work_of_adhesion_J_m2": {"r²SCAN": 2.72, "PBEsol": 2.91, "RPBE": 2.0}}, "Cu(111) | NiAl(110)": {"specific_resistance_fOhm_m2": {"r²SCAN": 0.364, "PBEsol": 0.358, "LAK": 0.374}, "work_of_adhesion_J_m2": {"r²SCAN": 2.78, "PBEsol": 2.93, "RPBE": 2.12}}}, "bonds_and_charges_in_r²SCAN": {"lower NiSi | upper NiAl": {"spacing_of_the_two_first_layers_A": 2.07, "their_ranges_of_heights_A": [0.58, 0.61], "pairs_of_the_two_materials": {"Si-Al": {"shortest_A": 2.51, "within_2.78_A": {"per_nm2": 10.1, "mean_A": 2.64}}, "Si-Ni": {"shortest_A": 2.25, "within_2.89_A": {"per_nm2": 13.5, "mean_A": 2.42}}, "Ni-Al": {"shortest_A": 2.35, "within_3.01_A": {"per_nm2": 11.2, "mean_A": 2.58}}, "Ni-Ni": {"shortest_A": 2.52, "within_3.12_A": {"per_nm2": 13.5, "mean_A": 2.69}}}, "atoms_at_the_interface": {"lower NiSi": {"Si": {"atoms": 7, "mean_bader_charge_e": 0.2}, "Ni": {"atoms": 7, "mean_bader_charge_e": -0.62}}, "upper NiAl": {"Ni": {"atoms": 8, "mean_bader_charge_e": -1.59}, "Al": {"atoms": 8, "mean_bader_charge_e": 1.98}}}}, "the leads' deeper relaxed planes": {"lower NiSi": {"Si": {"atoms": 18, "mean_bader_charge_e": 0.5}, "Ni": {"atoms": 18, "mean_bader_charge_e": -0.48}}, "upper NiAl": {"Ni": {"atoms": 16, "mean_bader_charge_e": -2.05}, "Al": {"atoms": 16, "mean_bader_charge_e": 2.01}}}, "net_bader_charge_e_per_nm2": {"lower NiSi": -2.9, "upper NiAl": 2.9}}, "structure": {"about": "The relaxed slab. Its first 36 atoms and its next 32 are perfect crystal, which the lower and the upper lead continue.", "cell_A": [[5.6488, 0.0, 0.0], [0.0, 15.7663, 0.0], [0.0, 0.0, 34.0]], "atoms_A": [["Si", 1.324, 4.268, 9.736], ["Si", 1.324, 14.779, 9.736], ["Si", 1.324, 9.523, 9.736], ["Si", 5.015, 1.64, 9.736], ["Si", 5.015, 12.151, 9.736], ["Si", 5.015, 6.896, 9.736], ["Ni", 3.515, 5.183, 9.736], ["Ni", 3.515, 15.694, 9.736], ["Ni", 3.515, 10.439, 9.736], ["Ni", 2.825, 2.556, 9.736], ["Ni", 2.825, 13.066, 9.736], ["Ni", 2.825, 7.811, 9.736], ["Si", 4.149, 3.535, 8.118], ["Si", 4.149, 14.045, 8.118], ["Si", 4.149, 8.79, 8.118], ["Si", 2.19, 0.907, 8.118], ["Si", 2.19, 11.418, 8.118], ["Si", 2.19, 6.162, 8.118], ["Ni", 0.69, 2.619, 8.118], ["Ni", 0.69, 13.13, 8.118], ["Ni", 0.69, 7.875, 8.118], ["Ni", 0.0, -0.009, 8.118], ["Ni", 0.0, 10.502, 8.118], ["Ni", 0.0, 5.247, 8.118], ["Si", 1.324, 4.268, 6.5], ["Si", 1.324, 14.779, 6.5], ["Si", 1.324, 9.523, 6.5], ["Si", 5.015, 1.64, 6.5], ["Si", 5.015, 12.151, 6.5], ["Si", 5.015, 6.896, 6.5], ["Ni", 3.515, 5.183, 6.5], ["Ni", 3.515, 15.694, 6.5], ["Ni", 3.515, 10.439, 6.5], ["Ni", 2.825, 2.556, 6.5], ["Ni", 2.825, 13.066, 6.5], ["Ni", 2.825, 7.811, 6.5], ["Ni", 5.215, 11.448, 24.531], ["Ni", 5.215, 7.507, 24.531], ["Ni", 5.215, 3.565, 24.531], ["Ni", 5.215, 15.39, 24.531], ["Ni", 2.39, 11.448, 24.531], ["Ni", 2.39, 7.507, 24.531], ["Ni", 2.39, 3.565, 24.531], ["Ni", 2.39, 15.39, 24.531], ["Al", 3.802, 9.477, 24.531], ["Al", 3.802, 5.536, 24.531], ["Al", 3.802, 1.594, 24.531], ["Al", 3.802, 13.419, 24.531], ["Al", 0.978, 9.477, 24.531], ["Al", 0.978, 5.536, 24.531], ["Al", 0.978, 1.594, 24.531], ["Al", 0.978, 13.419, 24.531], ["Ni", 5.215, 9.477, 26.579], ["Ni", 5.215, 5.536, 26.579], ["Ni", 5.215, 1.594, 26.579], ["Ni", 5.215, 13.419, 26.579], ["Ni", 2.39, 9.477, 26.579], ["Ni", 2.39, 5.536, 26.579], ["Ni", 2.39, 1.594, 26.579], ["Ni", 2.39, 13.419, 26.579], ["Al", 3.802, 7.507, 26.579], ["Al", 3.802, 3.565, 26.579], ["Al", 3.802, 15.39, 26.579], ["Al", 3.802, 11.448, 26.579], ["Al", 0.978, 7.507, 26.579], ["Al", 0.978, 3.565, 26.579], ["Al", 0.978, 15.39, 26.579], ["Al", 0.978, 11.448, 26.579], ["Si", 0.954, 1.502, 16.632], ["Si", 0.836, 13.906, 16.575], ["Si", 1.179, 9.435, 16.344], ["Si", 4.292, 1.032, 16.417], ["Si", 4.859, 12.172, 16.108], ["Si", 5.018, 6.95, 16.164], ["Ni", 3.547, 5.234, 16.132], ["Ni", 2.456, 15.481, 16.515], ["Ni", 3.467, 10.337, 16.192], ["Ni", 2.782, 2.732, 16.062], ["Ni", 2.792, 12.944, 16.048], ["Ni", 2.816, 7.783, 16.21], ["Si", 4.198, 3.547, 14.484], ["Si", 4.0, 14.391, 14.824], ["Si", 4.109, 8.775, 14.609], ["Si", 2.305, 0.93, 14.522], ["Si", 2.144, 11.339, 14.625], ["Si", 2.227, 6.23, 14.565], ["Ni", 0.77, 2.652, 14.46], ["Ni", 0.645, 13.07, 14.489], ["Ni", 0.683, 7.911, 14.581], ["Ni", 0.228, 15.731, 14.933], ["Ni", 5.618, 10.496, 14.63], ["Ni", 0.024, 5.288, 14.574], ["Si", 1.362, 4.295, 12.962], ["Si", 1.287, 14.812, 13.039], ["Si", 1.292, 9.539, 12.972], ["Si", 5.086, 1.531, 13.034], ["Si", 4.961, 12.129, 12.961], ["Si", 5.013, 6.929, 12.969], ["Ni", 3.538, 5.198, 12.946], ["Ni", 3.514, 15.676, 12.878], ["Ni", 3.488, 10.418, 12.967], ["Ni", 2.866, 2.545, 12.925], ["Ni", 2.832, 13.083, 13.054], ["Ni", 2.813, 7.828, 12.916], ["Si", 4.177, 3.527, 11.339], ["Si", 4.133, 14.017, 11.381], ["Si", 4.154, 8.8, 11.338], ["Si", 2.159, 0.891, 11.327], ["Si", 2.193, 11.45, 11.375], ["Si", 2.189, 6.165, 11.34], ["Ni", 0.697, 2.622, 11.364], ["Ni", 0.674, 13.142, 11.394], ["Ni", 0.686, 7.887, 11.333], ["Ni", -0.004, -0.014, 11.32], ["Ni", 5.643, 10.513, 11.335], ["Ni", 0.01, 5.26, 11.347], ["Ni", 5.167, 1.604, 18.503], ["Ni", 5.24, 13.342, 18.362], ["Ni", 5.282, 9.561, 18.225], ["Ni", 5.363, 5.503, 17.964], ["Ni", 2.442, 1.539, 18.408], ["Ni", 2.358, 13.485, 18.47], ["Ni", 2.384, 9.452, 18.328], ["Ni", 2.324, 5.57, 18.353], ["Al", 3.856, 15.314, 18.5], ["Al", 3.739, 11.481, 18.356], ["Al", 3.847, 7.491, 18.396], ["Al", 3.745, 3.623, 18.349], ["Al", 0.945, 15.422, 18.571], ["Al", 1.042, 11.476, 18.338], ["Al", 0.967, 7.521, 18.304], ["Al", 0.981, 3.493, 18.542], ["Ni", 5.211, 15.393, 20.543], ["Ni", 5.217, 11.453, 20.365], ["Ni", 5.216, 7.524, 20.446], ["Ni", 5.192, 3.538, 20.486], ["Ni", 2.399, 15.375, 20.501], ["Ni", 2.384, 11.427, 20.415], ["Ni", 2.392, 7.506, 20.384], ["Ni", 2.412, 3.584, 20.453], ["Al", 3.805, 13.399, 20.459], ["Al", 3.819, 9.482, 20.377], ["Al", 3.824, 5.541, 20.36], ["Al", 3.787, 1.592, 20.501], ["Al", 0.974, 13.406, 20.477], ["Al", 0.97, 9.475, 20.376], ["Al", 0.953, 5.545, 20.373], ["Al", 0.993, 1.595, 20.513], ["Ni", 5.213, 13.403, 22.505], ["Ni", 5.212, 9.479, 22.472], ["Ni", 5.215, 5.537, 22.452], ["Ni", 5.213, 1.599, 22.537], ["Ni", 2.391, 13.405, 22.52], ["Ni", 2.393, 9.47, 22.461], ["Ni", 2.389, 5.553, 22.472], ["Ni", 2.391, 1.594, 22.522], ["Al", 3.804, 11.436, 22.465], ["Al", 3.801, 7.508, 22.467], ["Al", 3.795, 3.579, 22.502], ["Al", 3.799, 15.38, 22.524], ["Al", 0.976, 11.434, 22.466], ["Al", 0.981, 7.511, 22.468], ["Al", 0.984, 3.578, 22.491], ["Al", 0.982, 15.381, 22.523], ["Ni", 5.198, 3.318, 16.521], ["Si", 1.379, 4.685, 16.352]]}, "run_times": ["r²SCAN relaxation of a bulk crystal, in our DFT code (8 atoms): 23 s on 16 vCPUs (AMD EPYC).", "r²SCAN relaxation of a bulk crystal, in our DFT code (2 atoms): 6 s on 8 vCPUs (AMD EPYC).", "r²SCAN relaxation of the bulk crystals on their common plane lattice, in our DFT code (8 atoms): 71 s on 16 vCPUs (AMD EPYC).", "search for the stack's forms with the learned potentials PET-MAD-XS and PET-MAD, 6 runs (166 atoms): 1,384 to 1,916 s each on 16 vCPUs (AMD EPYC, Intel Xeon).", "r²SCAN relaxation of the stack, in our DFT code, 7 runs (162 to 166 atoms): 16 to 44 s each on one H200.", "r²SCAN single point of a strained bulk crystal, in our DFT code, 2 runs (2 to 8 atoms): 56 to 93 s each on 16 vCPUs (AMD EPYC, Intel Xeon).", "r²SCAN single point, in our DFT code, 3 runs (80 to 166 atoms): 30 to 63 s each on one H200.", "r²SCAN relaxation of one of the parted halves, in our DFT code, 2 runs (80 to 84 atoms): 10 to 14 s each on one H200.", "PBEsol relaxation of a bulk crystal, in our DFT code (8 atoms): 32 s on 16 vCPUs (AMD EPYC).", "PBEsol relaxation of a bulk crystal, in our DFT code (2 atoms): 8 s on 8 vCPUs (AMD EPYC).", "PBEsol single point, in our DFT code, 3 runs (80 to 166 atoms): 20 to 32 s each on one H200.", "RPBE relaxation of a bulk crystal, in our DFT code (8 atoms): 24 s on 16 vCPUs (AMD EPYC).", "RPBE relaxation of a bulk crystal, in our DFT code (2 atoms): 11 s on 8 vCPUs (AMD EPYC).", "RPBE single point, in our DFT code, 3 runs (80 to 166 atoms): 18 to 29 s each on one H200.", "PBEsol single point of a strained bulk crystal, in our DFT code (8 atoms): 40 s on 16 vCPUs (AMD EPYC).", "RPBE single point of a strained bulk crystal, in our DFT code (8 atoms): 41 s on 16 vCPUs (AMD EPYC).", "r²SCAN transmission in our DFT code (318 atoms): 106 s on one H200.", "PBEsol transmission in our DFT code (318 atoms): 90 s on one H200.", "LAK transmission in our DFT code (318 atoms): 231 s on one H200."]}